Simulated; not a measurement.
{"formula": "BaCuScS3", "space_group": "Cmcm", "property": "point defect", "of": {"defect": "Cu on Ba's site"}, "method": {"name": "HSE06 supercell at one k-point, with the atoms held where r²SCAN left them after a search in PBEsol, and corrected for its size", "program": "VASP 6.6.1, with our DFT code for the band gap and the permittivities, and pydefect 0.10.1 for the correction", "known_error": "This sort of defect wasn't checked systematically, but donors' levels deeper than 0.1 eV were 0.3 eV from measured ones on average, and anion vacancies' 0.5 eV."}, "notes": ["Charges from +1 to −3 were calculated, in a supercell of 60 atoms whose images lie 9.8 Å apart. There, at one mean-value k-point, away from Γ, VASP relaxed 17 defect structures with PBEsol, and then, with r²SCAN, the best at each charge that the defect held. A relaxation stops, often at its first step in the second functional, once it is predicted to gain under 4 meV more in the first or 8 meV in the second, and that gain is counted. One that runs out of steps may have up to 50 meV left. The size correction (after Kumagai and Oba) uses a static permittivity of 13.6 to 19.8 by axis.", "Where Cu has a partly filled d or f shell, its levels are less sure, since its structures and spins come from semilocal functionals, and a hybrid too can misplace such a shell.", "A shallow level's depth isn't the hybrid's own, since the model takes its mass and permittivity from the study in r²SCAN.", "The remaining notes are on the crystal's structure and ground state.", "r²SCAN puts Cu's and Ag's filled d levels too high, so such a compound's gap is typically 0.6 to 1.1 eV too narrow, and can close."], "caution": "Some of these results are doubtful; see the notes after them.", "structure": {"cell": {"a": 3.894, "b": 13.446, "c": 9.804}, "sites": [["Ba", "4c", 0, 0.256, 0.25], ["Cu", "4c", 0, 0.5329, 0.25], ["Sc", "4a", 0, 0, 0], ["S", "4c", 0, 0.9375, 0.25], ["S", "8f", 0, 0.3732, 0.5544]], "relaxed_in": "r²SCAN", "starting_structure": "a calculated one from the Materials Project"}, "values": {"host_band_gap_eV": 1.77, "stable_charges": [0, -1], "transition_levels": [{"charges": "0/-1", "above_valence_band_eV": 0.03, "below_conduction_band_eV": 1.74, "kind": "shallow acceptor"}]}, "ground_state": {"method": "r²SCAN", "program": "our DFT code", "energy_above_hull_meV_per_atom": 0, "magnetic_order": "none"}, "notes_on_the_results": {"notes": ["VASP then ran HSE06 on two of the defect's structures and on the perfect cell, with the atoms held. Those are the states that were stable in r²SCAN or might become so, with any other spin that lay lowest in PBEsol but that neither of the two could hold, and the hybrid hasn't tested any other charge. The valence-band top is the perfect cell's highest level, moved by r²SCAN's step from its k-point to the true top, and the gap of 1.8 eV is HSE06's by our DFT code.", "As the Fermi level rises through the gap, the defect's charge goes from 0 to −1. (0/−1) is shallow: no deeper state of its hole was found, and a hydrogen-like model with a calculated band mass of 0.69 free-electron masses binds it by roughly 0.032 eV. No positive state was found to be stable in the gap.", "Counting from the valence-band top, the study from r²SCAN's energies, in the same gap, has (0/−1) shallow, about 0.032 eV from the valence-band top by a hydrogen-like model.", "At a charge of −1, it has 3 S at 2.27 Å and 2 Cu at 3.75 Å, where Ba had 8 S at 3.12 to 3.38 Å and 3 Cu at 3.58 to 3.72 Å (of which 1 Cu is now 4.75 Å away and 5 S are now 4.09 to 5.22 Å away), and lies 2.1 Å off the site.", "In HSE06 some of the charge is in a band at a charge of 0, so that state is left out.", "These further numbers aren't settled. A state at a charge of 0 isn't counted, since some of the charge is in a band. If it is counted, then by HSE06's own states, at 0 and −1, (0/−1) lies 0.02 eV above the valence-band top. The energy of so spread a hole depends on the cell. At its one k-point, the perfect crystal's highest filled level lies 0.21 eV below the valence-band top, and the hole gains up to 0.10 eV by exchange with itself.", "At a charge of −1 it has moved so far that it is really an interstitial beside a vacancy. Only the nearest neighbours are listed, so longer bonds may be left out."]}, "run_times": {"this_property": ["Our DFT code, r²SCAN single point (12 atoms, 48 k-points): 8 s on 4 vCPUs (AMD EPYC).", "Our DFT code, HSE06 single point with band energies (12 atoms, 81 k-points, bands at 1 k-point): 2.0 min on 16 vCPUs (AMD EPYC).", "Our DFT code, r²SCAN single point with band energies (12 atoms, 96 k-points, bands at 4 k-points): 14 s on 4 vCPUs (AMD EPYC).", "Our DFT code, r²SCAN DFPT Γ-point phonons, permittivity and Born charges with their ground state (12 atoms, 96 k-points, further k-points of its own for the field's response): 51 s on 16 vCPUs (AMD EPYC).", "pydefect, finite-size charge corrections, 17 runs: 2 to 3 s each on 4 vCPUs, summing to 36 s.", "Its runs, timed or not, include those on the perfect crystal, and the semilocal search for the defect's structures."]}}